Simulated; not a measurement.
{"material": "amorphous Si₈₄C₉O₇ at 2.411 g/cm³", "family": "covalent amorphous films", "design": {"base": "Si", "second": "O", "second_percent": 7, "third": "C", "third_percent": 9, "fourth": null, "fourth_percent": 0, "packing": 101}, "nominal_atomic_percent": {"C": 9.0, "O": 7.0, "Si": 84.0}, "method": "One cell of this glass, which learned potentials quenched from the melt and DFT then relaxed. One cell's values scatter about the glass's. Springs hindered gas molecules from forming while it was hot, and O from bonding to C or H. The density is an input. So fast a quench leaves far more dangling bonds than a real film has, and the composition may really crystallise or unmix. VASP then calculated the cells in r²SCAN+rVV10 at one k-point, without spin. A cell counts as relaxed if no force is over 0.15 eV/Å. A learned potential proposes how the ions follow a strain or a field, and directions in which it slides are pinned. That can leave one cell's modulus a fifth too high. The moduli are Voigt's averages, an upper bound. Neighbours are counted within 0.4 Å of the sum of their covalent radii but not across four-membered rings, and their means are over the atoms other than hydrogen. The mean bond length averages each kind of bond's median, and leaves out bonds to hydrogen. The formation energy is from the elements' crystals and molecules, whose runs had their own cutoff and k-meshes, with no correction. The electrons' responses are plain r²SCAN's. ε∞ and the Born charges are from our DFT code, by perturbation theory on a 6×6×6 mesh, and the ions' part of κ from its r²SCAN+rVV10 forces at one k-point, all with the cells as VASP had relaxed them. VASP's spectrum, of independent electrons on a 2×2×2 mesh, serves only to test each cell's gap and ε∞. No index is given.", "check_against_measurements": {"summary": "Against measurements on deposited films, at their measured densities, this method's mean error, and its root-mean-square error in a change, were: Young's modulus 15% high and 31% (9 cases, and 4 with no value); index 31% high and 76% (10 cases, and 7 with no value); dielectric constant κ 4% low and 23% (13 cases, and 1 with no value). Over amorphous materials of all sorts, they were 1% high and 2% for 50 bond lengths, and 1% high and 13% for 53 coordination numbers. The index did no better than predicting no change. No formation energy or thermal conductivity was compared. Those cases had ε∞, the Born charges and the forces from VASP, so κ with our DFT code's hasn't been compared with measurements.", "properties": {"Young's modulus": {"bar": "missed, with an error in a change of 31%, against a bar of 22% and 143% for predicting no change", "least_change_taken_as_resolved": "37%"}, "dielectric constant κ": {"bar": "missed, with an error in a change of 23%, against a bar of 15% and 40% for predicting no change", "least_change_taken_as_resolved": "27%"}, "mean bond length": {"bar": "missed, with an error in a change of 2.7% among films, against a bar of 2% and 22% for predicting no change", "least_change_taken_as_resolved": "4%"}, "mean coordination number": {"bar": "missed, with an error in a change of 13% (15% among films), against a bar of 10% and 69% for predicting no change", "least_change_taken_as_resolved": "17%"}}, "failed": {"refractive index": "an error in a change of 76%, against a bar of 3.5% and 18% for predicting no change"}}, "atoms_in_the_cell": {"C": 9, "O": 7, "Si": 84}, "density_g_per_cm3": 2.411, "youngs_modulus_gpa": 126.945, "mean_coordination": 3.8, "mean_bond_length_angstrom": 2.219, "formation_energy_ev_per_atom": -0.034, "pressure_gpa": 0.508, "static_dielectric_constant": 17.662, "bulk_modulus_gpa": 83.726, "shear_modulus_gpa": 50.888, "electronic_dielectric_constant": 15.837, "hse06_gap_between_levels_at_gamma_ev": 0.878, "failures": [], "structure_from_the_learned_potential": {"cubic_cell_side_angstrom": 12.111, "positions_angstrom": {"C": [[4.039, 4.651, 6.667], [8.76, 4.888, 7.169], [8.116, 1.216, 3.214], [6.187, 3.342, 4.563], [8.846, 4.099, 4.116], [3.665, 3.033, 9.184], [6.315, 1.254, 9.871], [6.18, 3.438, 7.666], [8.48, 1.937, 6.225]], "O": [[6.029, 3.906, 10.381], [8.481, 2.687, 8.948], [1.787, 2.9, 7.035], [4.416, 1.743, 6.165], [1.736, 5.127, 8.442], [11.016, 5.508, 5.397], [9.333, 1.002, 10.539]], "Si": [[10.126, 10.307, 11.648], [3.118, 11.2, 2.04], [9.74, 4.059, 2.422], [10.789, 1.899, 10.405], [5.554, 5.242, 7.65], [10.377, 6.136, 1.127], [11.973, 9.608, 2.63], [1.498, 10.057, 7.578], [2.125, 8.49, 9.17], [9.805, 0.248, 3.277], [5.269, 6.447, 9.63], [4.858, 2.788, 3.351], [11.893, 5.003, 11.696], [11.539, 7.165, 11.171], [3.16, 7.611, 0.536], [6.397, 6.322, 2.364], [11.468, 1.574, 4.171], [9.864, 4.44, 5.712], [1.376, 1.304, 7.175], [1.389, 8.398, 11.369], [5.437, 2.845, 9.243], [2.012, 6.574, 2.27], [10.387, 2.265, 6.196], [11.634, 10.54, 6.409], [5.812, 4.163, 12.026], [4.694, 0.246, 6.849], [8.068, 0.16, 6.823], [1.135, 6.655, 8.12], [11.357, 1.31, 8.159], [7.887, 2.494, 4.537], [9.337, 5.604, 8.865], [10.08, 4.107, 10.618], [0.211, 10.06, 0.344], [2.769, 11.907, 8.185], [6.82, 11.97, 3.14], [4.415, 8.434, 8.704], [4.554, 9.396, 1.306], [7.957, 3.219, 7.505], [9.872, 10.059, 3.666], [7.902, 8.751, 8.897], [6.007, 10.012, 9.349], [4.022, 5.738, 11.525], [7.44, 6.024, 6.41], [8.13, 3.552, 12.088], [10.227, 8.797, 5.595], [10.088, 0.224, 0.903], [2.766, 3.932, 7.886], [6.095, 8.543, 3.038], [10.101, 11.478, 7.801], [9.996, 9.678, 9.312], [3.064, 0.135, 10.552], [4.692, 2.172, 0.538], [1.689, 4.243, 1.969], [1.758, 10.519, 3.841], [3.538, 6.007, 5.518], [11.851, 2.988, 2.269], [2.062, 4.28, 11.8], [1.618, 11.915, 0.287], [5.146, 3.204, 6.153], [4.769, 0.708, 2.434], [3.025, 3.968, 3.779], [4.104, 6.002, 3.249], [1.49, 7.086, 5.832], [7.859, 9.939, 2.511], [11.984, 1.453, 0.391], [8.155, 9.336, 0.34], [2.986, 2.445, 10.737], [2.473, 9.179, 5.655], [6.239, 9.047, 5.335], [8.113, 6.949, 0.406], [6.376, 0.068, 8.445], [7.166, 5.02, 4.237], [0.777, 0.075, 5.168], [8.091, 8.259, 6.55], [7.984, 1.949, 10.335], [5.381, 0.412, 11.258], [6.331, 11.36, 5.396], [7.609, 6.739, 10.12], [11.529, 6.972, 4.872], [11.897, 7.283, 2.625], [10.982, 7.366, 8.918], [4.416, 8.126, 6.371], [6.083, 10.27, 11.707], [8.704, 1.963, 1.585]]}}, "structure_relaxed_by_dft": {"cubic_cell_side_angstrom": 12.111, "positions_angstrom": {"C": [[4.04, 4.672, 6.635], [8.748, 4.897, 7.188], [8.135, 1.266, 3.193], [6.2, 3.36, 4.537], [8.892, 4.132, 4.21], [3.61, 2.953, 9.096], [6.277, 1.22, 9.835], [6.17, 3.428, 7.639], [8.49, 1.932, 6.224]], "O": [[5.93, 3.901, 10.307], [8.479, 2.656, 8.918], [1.735, 2.929, 6.974], [4.416, 1.752, 6.083], [1.755, 5.14, 8.414], [11.097, 5.493, 5.5], [9.314, 0.965, 10.511]], "Si": [[10.083, 10.359, 11.658], [3.103, 11.203, 2.035], [9.854, 4.018, 2.578], [10.765, 1.88, 10.393], [5.544, 5.237, 7.657], [10.305, 6.02, 1.316], [11.966, 9.576, 2.66], [1.498, 10.095, 7.581], [2.164, 8.541, 9.156], [9.793, 0.245, 3.285], [5.253, 6.429, 9.635], [4.81, 2.734, 3.465], [11.786, 5.021, 11.801], [11.948, 7.025, 10.79], [3.172, 7.589, 0.554], [6.396, 6.373, 2.416], [11.476, 1.538, 4.19], [9.903, 4.45, 5.782], [1.37, 1.326, 7.156], [1.485, 8.503, 11.365], [5.391, 2.801, 9.182], [1.985, 6.488, 2.227], [10.4, 2.266, 6.208], [11.619, 10.533, 6.447], [5.785, 4.108, 11.957], [4.668, 0.262, 6.798], [8.054, 0.168, 6.807], [1.195, 6.675, 8.11], [11.354, 1.299, 8.149], [7.906, 2.509, 4.547], [9.308, 5.591, 8.886], [10.028, 4.097, 10.64], [0.155, 10.05, 0.379], [2.772, 11.949, 8.169], [6.83, 12.028, 3.103], [4.445, 8.448, 8.73], [4.554, 9.395, 1.324], [7.949, 3.212, 7.491], [9.889, 10.066, 3.715], [7.877, 8.749, 8.933], [5.995, 10.025, 9.383], [4.006, 5.718, 11.528], [7.417, 6.034, 6.426], [8.052, 3.468, 11.983], [10.253, 8.77, 5.64], [10.072, 0.252, 0.933], [2.762, 3.931, 7.827], [6.123, 8.59, 3.059], [10.065, 11.487, 7.801], [9.958, 9.717, 9.336], [3.058, 0.073, 10.538], [4.625, 2.168, 0.493], [1.746, 4.161, 1.936], [1.762, 10.507, 3.84], [3.628, 6.13, 5.572], [11.92, 2.96, 2.325], [2.025, 4.224, 11.781], [1.597, 11.892, 0.276], [5.145, 3.23, 6.128], [4.757, 0.737, 2.378], [3.027, 3.982, 3.784], [4.071, 6.025, 3.303], [1.541, 7.141, 5.819], [7.884, 9.988, 2.531], [11.981, 1.444, 0.405], [8.156, 9.324, 0.376], [2.931, 2.398, 10.664], [2.501, 9.229, 5.676], [6.27, 9.09, 5.361], [8.1, 6.935, 0.421], [6.342, 0.047, 8.4], [7.194, 5.034, 4.254], [0.765, 0.033, 5.186], [8.104, 8.267, 6.577], [7.944, 1.901, 10.278], [5.355, 0.408, 11.248], [6.33, 11.393, 5.364], [7.59, 6.725, 10.14], [11.565, 6.95, 4.923], [11.893, 7.245, 2.675], [10.927, 7.409, 8.785], [4.453, 8.194, 6.414], [6.085, 10.285, 11.737], [8.762, 2.128, 1.603]]}}, "run_times": ["melt and quenches on learned NEPs in LAMMPS, and an anneal on PET-MAD-S 1.6, 6 runs (100 atoms): 2,726 to 3,216 s each on 4 vCPUs (AMD EPYC, Intel Xeon).", "r²SCAN response to a field in our DFT code (100 atoms): 126 s on one H100.", "r²SCAN+rVV10 force constants in our DFT code, along moves proposed by the learned potential PET-MAD-S 1.6 (100 atoms): 524 s on 8 vCPUs (Intel Xeon)."]}